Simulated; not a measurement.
{"formula": "Sc6PtSb2", "space_group": "P-62m", "property": "relaxed structure and formation energy", "method": {"name": "r²SCAN", "program": "dft", "known_error": "On compounds other than oxides and halides in our tests, it missed measured formation enthalpies by 0.06 eV per atom and volumes by 1.6% on average. Its competing phases and elements may have used any of our builds. Put on one zero, their energies agreed within 0.13 meV per atom in nine of ten, but about one magnetic run in fifty ended in another state."}, "notes": ["A learned potential took the relaxation's first steps, and DFT finished it. No distortion of lower symmetry was looked for, except any that an order of spins or orbitals brings, so the crystal may be unstable against one.", "The values with spin–orbit coupling rest on a further run, with no atom moved and the spins started along c. All the others leave it out.", "The hull is built from a list of measured and predicted phases of these elements, in the same method. Most of those were relaxed by a learned potential and then loosely by DFT, which in a few left the potential's cell as it was.", "In our tests the cohesive energies of 22 transition metals missed by 0.4 eV per atom on average, and a compound carries its elements' errors in proportion.", "The states at the Fermi level are averaged over about 0.1 eV.", "A label such as Sc1 counts that element's sites, in the structure's order.", "The formation energy is relative to hcp Sc (ferromagnetic in r²SCAN, unlike the real metal; the moments lower that metal by about 40 meV per Sc atom), fcc Pt and rhombohedral Sb.", "Our list of phases has no other structure of this formula, so none was compared.", "r²SCAN can give a metal moments that are too large, or that the real one lacks, and can choose the wrong order."], "values": {"formation_energy_eV_per_atom": -0.929, "energy_above_hull_meV_per_atom": 20, "cohesive_energy_eV_per_atom": 4.81, "band_gap_eV": 0.0, "states_at_fermi_level_per_eV_per_atom": 0.68, "unenhanced_sommerfeld_coefficient_mJ_per_K2_per_mol_of_atoms": 1.61, "density_g_per_cm3": 5.79, "volume_Å3_per_atom": 22.57, "magnetic_order": "ferromagnetic", "kind_of_order_is_decided_in_this_method": true, "net_moment_μB_per_formula_unit": 4.25, "formation_energy_with_spin_orbit_eV_per_atom": -0.929, "band_gap_with_spin_orbit_eV": 0.0, "states_at_fermi_level_with_spin_orbit_per_eV_per_atom": 0.69, "dimensions_of_bonding": 3, "is_polar": false, "nearest_neighbours_Å": {"Sc–Pt": 2.72, "Sc–Sb": 2.99}, "neighbours": {"Sc1": "1 Pt at 3.07 Å, 4 Sb at 3.08 Å and 6 Sc (4 at 3.33 and 2 at 3.40 Å)", "Sc2": "2 Pt at 2.72 Å, 2 Sb at 2.99 Å and 8 Sc (2 at 3.25, 4 at 3.33 and 2 at 3.40 Å)", "Pt": "9 Sc (6 at 2.72 and 3 at 3.07 Å) [tricapped trigonal prism]", "Sb": "9 Sc (3 at 2.99 and 6 at 3.08 Å)"}, "shortest_distances_of_other_pairs_Å": {"Pt–Pt": 3.93, "Sb–Sb": 3.93}, "lowest_mixture_of_other_formulas": [{"formula": "Sc2Sb", "space_group": "P4/nmm", "share_of_atoms": 0.667, "formation_energy_eV_per_atom": -0.899, "structure_is_from": "the Materials Project"}, {"formula": "Sc2Pt", "space_group": "Pnma", "share_of_atoms": 0.333, "formation_energy_eV_per_atom": -1.047, "structure_is_from": "the Materials Project"}], "energy_above_that_mixture_meV_per_atom": 20}, "structure": {"cell": {"a": 7.725, "c": 3.93}, "sites": [["Sc", "3f", 0.3978, 0, 0], ["Sc", "3g", 0.7573, 0, 0.5], ["Pt", "1a", 0, 0, 0], ["Sb", "2d", "1/3", "2/3", 0.5]], "relaxed_in": "r²SCAN", "before_relaxation": {"source": "a calculated one from the Open Quantum Materials Database", "space_group": "P-62m", "cell": {"a": 7.722, "c": 3.89}, "sites": [["Sc", "3f", 0.3935, 0, 0], ["Sc", "3g", 0.7543, 0, 0.5], ["Pt", "1a", 0, 0, 0], ["Sb", "2d", "1/3", "2/3", 0.5]]}}, "notes_on_the_results": {"notes": ["The relaxed crystal is itself among the listed phases, one from OQMD."]}, "run_times": {"relaxation_and_ground_state": ["The learned potential PET-MAD, first guess at the structure, which DFT may not use (9 atoms): 12 s on 4 vCPUs (Intel Xeon).", "r²SCAN single point, 7 runs (9 atoms): from 9 s (250 k-points, light settings) to 69 s (624 k-points, spin-polarised) on 4 vCPUs (AMD EPYC), summing to 4.3 min.", "r²SCAN single point, 8 runs (spin-polarised): from 16 s (18 atoms, 5×5×5 k-mesh, light settings) to 74 s (18 atoms, 312 k-points) on 16 vCPUs (AMD EPYC), summing to 5.6 min.", "r²SCAN relaxation, 3 runs (spin-polarised, 5 steps): from 21 s (9 atoms, 250 k-points) to 64 s (18 atoms, 120 k-points) on 16 vCPUs (AMD EPYC), summing to 2.3 min.", "r²SCAN single point (9 atoms, 250 k-points, spin-polarised, light settings): 2.2 min on 4 vCPUs (AMD EPYC).", "r²SCAN single point with band energies (9 atoms, 624 k-points, bands at 128 k-points, spin-polarised): 39 s on 16 vCPUs (AMD EPYC).", "r²SCAN single point with density of states (9 atoms, 128 k-points, 1,024-point k-mesh for the density of states, spin-polarised): 17 s on 16 vCPUs (AMD EPYC).", "r²SCAN+SOC single point with density of states (9 atoms, 128 k-points, 1,024-point k-mesh for the density of states): 50 s on 16 vCPUs (AMD EPYC).", "Together these used 3.0 vCPU-hours."]}}